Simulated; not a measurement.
{"formula": "La4Rh2Ir", "space_group": "Fdd2", "property": "orbital make-up of the electronic states", "method": {"name": "r²SCAN, with Löwdin's projections of the states", "program": "our DFT code", "known_error": "In our tests on 61 crystals, our DFT code and VASP agreed within 0.05 eV on a centre and 1 point on a share nine times in ten, but another choice of orbitals often changes a share by 10 to 60% of itself, and typically moves a centre by 0.1 eV, or by 0.3 for an early metal's d and 0.7 for a metal's p."}, "notes": ["Our DFT code projects the states on free atoms' orbitals, made orthogonal by Löwdin's method, and our own script averages over energy, so counts and shares are approximate.", "A shell's centre is the mean energy of the middle 80% of its filled states, over all its element's atoms, and its marks are the means around their 10% and 90% points. Its count includes its share of the bonds, so a formally empty shell has one too.", "Energies are from the Fermi level, and states are counted down to −12 eV, or −17 for La 5d. A shell may have gaps between its marks, so its centre is a mean and needn't be a level. Weight in a distant band can pull a mark far out, and the centre too.", "Densities of states are of both spins, and are converged to about 5%, except beside narrow peaks and in dips. Those at the Fermi level are averaged over about 0.1 eV, so beside a steep edge they take in its tail.", "The rest of the states lies in shells that aren't named, such as most elements' outer s, or in no orbital, as between the atoms. Most metals' empty p shells aren't projected on, so their neighbours' counts and shares take in part of that weight.", "The d shell of La is wide enough to take in part of the neighbours' states, so its weight in the filled states and at the Fermi level can be too high.", "The f shell of La is empty in the free atom, so its count is mixed in from other states, and its weight in the filled states and at the Fermi level depends much on the projection.", "These states are calculated without spin–orbit coupling, which would split Ir 5d."], "values": {"filled_shells": {"La 5d": {"electrons_per_atom": 2.0, "centre_eV": -2.26, "lower_mark_eV": -3.6, "upper_mark_eV": -0.5}, "La 4f": {"electrons_per_atom": 0.2, "centre_eV": -2.25, "lower_mark_eV": -3.2, "upper_mark_eV": -0.7}, "Rh 4d": {"electrons_per_atom": 8.4, "centre_eV": -2.55, "lower_mark_eV": -3.3, "upper_mark_eV": -1.8}, "Ir 5d": {"electrons_per_atom": 8.0, "centre_eV": -2.68, "lower_mark_eV": -3.5, "upper_mark_eV": -1.8}}, "states_at_the_fermi_level_per_eV_per_atom": 0.62, "mean_states_per_eV_per_atom_in_ranges_from_the_fermi_level": {"−1.5 to 0 eV": 0.48, "−0.3 to 0 eV": 0.49, "0 to 0.3 eV": 0.72, "0 to 1.5 eV": 1.05}, "shares_at_the_fermi_level_percent": {"La 5d": 56, "Rh 4d": 9, "La 4f": 6, "Ir 5d": 4, "the rest": 24}, "states_at_the_fermi_level_per_eV_per_atom_of_its_element": {"La 5d": 0.61, "La 4f": 0.064, "Rh 4d": 0.2, "Ir 5d": 0.18}}, "structure": {"cell": {"a": 12.69, "b": 14.844, "c": 8.499}, "sites": [["La", "16b", 0.1187, 0.1668, 0], ["La", "16b", 0.1225, 0.1666, 0.4914], ["Rh", "16b", 0.0044, 0.25, 0.2476], ["Ir", "8a", 0, 0, 0.0031]], "relaxed_in": "r²SCAN", "starting_structure": "a calculated one from the Alexandria database"}, "ground_state": {"method": "r²SCAN", "program": "our DFT code", "energy_above_hull_meV_per_atom": 46, "magnetic_order": "none"}, "notes_on_the_results": {"notes": ["Within 1.5 eV of the Fermi level the density of states, per eV and atom and averaged over about 0.1 eV, is highest (1.34) at +0.80 eV. Within 1.5 eV of the Fermi level it is lowest (0.33) at −0.35 eV."]}, "run_times": {"this_property": ["Our DFT code, r²SCAN single point with density of states (14 atoms, 6×6×6 k-mesh, 11×11×11 k-mesh for the density of states): 3.3 min on 16 vCPUs (AMD EPYC)."]}}